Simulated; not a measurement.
{"material": "Cmcm Nb₂B₃(010) on P6₃/mmc Ti₃SiC₂(0001)", "family": "joints between two conductors", "design": {"substrate": "Ti3SiC2", "film": "Nb2B3", "fit": 1}, "method": "One abrupt interface between two stoichiometric slabs in vacuum, at 0 K, with the film strained to the substrate. Indices are on the axes of each space group's standard setting. Each crystal was relaxed beforehand in r²SCAN+rVV10 in VASP. The learned potential PET-MAD ranked its faces and endings, and with D3 chose the arrangement, and but for magnetic metals and some other magnets set the film's thinning and inner displacements and each slab's far face, which DFT holds as they are. r²SCAN+rVV10 in our DFT code (PAW, 480 eV, dipole correction) relaxed up to 6 Å on each side of the interface, and the same atoms of each slab alone, for up to three pairs of endings. The values are those of the pair with the highest work of separation less the cost of its two cuts, which is the potential's less what the bare slabs gain in DFT.", "check_against_measurements": {"summary": "The works were compared with published values for 30 pairs. The 6 pairs of solid elements, whose values rest on estimated surface energies, were 0.27 J/m² off (root mean square), but the 24 of a metal on a carbide, nitride or boride, mostly measured as liquid drops and then raised by 28% (the median by which the solid metals' calculated surface energies exceed their liquids' measured surface tensions), were 1.3 J/m² too high on average, and their differences hardly beat predicting none (1.15 against 1.26 J/m²). The work functions of 41 faces, nearly all of elements, were 0.31 eV off, and 0.11 eV too low on average. Works between other compounds, and the distance, are unchecked. About a fifth of the library was added after this comparison: most of its magnets, ordered alloys and semimetals, every crystal of over 24 atoms, and those with Pr, Nd or a noble gas.", "properties": {"work of separation": {"bar": "missed, with an error in a change of 1.18 J/m², against a bar of 0.45 and 1.44 for predicting no change", "least_change_taken_as_resolved": "1.45 J/m²"}, "contact potential": {"bar": "missed, with an error in a change of 0.41 eV, against a bar of 0.30 and 0.82 for predicting no change", "least_change_taken_as_resolved": "0.45 eV"}}}, "warnings": ["Nothing tests how far the two crystals would react in time, or whether this interface could be grown. Other faces, endings or oxygen contents can give very different values."], "caution": "Some of these results are doubtful; see the notes after them.", "substrate": {"formula": "Ti3SiC2", "space_group": "P6_3/mmc", "lattice_lengths_A": [3.066, 3.066, 17.651], "face": "(0001)", "cells_in_the_ending": 1, "outer_planes_before_relaxing": "Si, Ti at 2.0 Å", "on_the_relaxed_bare_face": "each element's outermost atom lies at a depth of 0.0 Å for Si, 2.2 Å for Ti and 3.3 Å for C", "bare_work_function_eV": 5.18}, "film": {"formula": "Nb2B3", "space_group": "Cmcm", "lattice_lengths_A": [3.302, 19.476, 3.123], "face": "(010)", "cells_in_the_ending": 1, "outer_planes_before_relaxing": "Nb, B at 0.7 Å, B at 1.7 Å, Nb at 2.6 Å", "on_the_relaxed_bare_face": "each element's outermost atom lies at a depth of 0.0 Å for Nb and 0.7 Å for B", "note": "The lattice lengths are the unstrained crystal's, and the bare levels the strained film's.", "bare_work_function_eV": 4.29}, "fit": "5 cells of Nb₂B₃(010) on 6 of Ti₃SiC₂(0001), with [001] along [11-20], in 48.9 Å² and 172 atoms; the film is strained by −1.8% and −3.5% in the plane and +1.6% along its normal", "values": {"work_of_separation_J_per_m2": 4.64, "shortest_distance_across_A": 2.55, "contact_potential_eV": -0.89}, "standard_errors": {}, "definitions": {"work_of_separation_J_per_m2": "The energy to part the interface into two relaxed slabs, with the film still strained.", "shortest_distance_across_A": "The shortest distance between an atom of the substrate and one of the film.", "contact_potential_eV": "The film's work function less the substrate's, on the bare faces that join."}, "search": ["the learned potential PET-MAD, with D3's dispersion, relaxed 32 placings of 2 pairs of endings, and has a work of separation of 4.83 J/m² for this one", "Ti₃SiC₂ ends, before relaxing and in one cell of its face, in Si, Ti at 2.0 Å", "Nb₂B₃ ends, before relaxing and in one cell of its face, in Nb, B at 0.7 Å, B at 1.7 Å, Nb at 2.6 Å"], "other_endings": ["in the same DFT with Ti₃SiC₂ ending in Ti, C at 1.1 Å, Ti at 2.4 Å, which ranks 0.84 J/m² behind: contact potential −0.53 eV and work of separation 3.97 J/m², with a bare work function of 4.82 eV for Ti₃SiC₂ and Nb–Ti nearest across (its joined cell's furthest atom, of Ti, moved 0.13 Å)"], "bonding": "shortest distance across 2.55 Å (Nb–Si, the film's atom first); contacts within 1.17 times their covalent radii and 0.7 Å of both atoms' shortest: Nb–Si 28.7 per nm² at 2.55–2.91 Å", "structure": {"cell_A": [[3.066, 0.0, 0.0], [0.0, 15.932, 0.0], [0.0, 0.0, 50.4]], "symbols": "Ti C Ti C Ti Si Ti C Ti C Ti Si Ti C Ti C Ti Si Ti C Ti C Ti Si Ti C Ti C Ti Si Ti C Ti C Ti Si Ti C Ti C Ti Si Ti C Ti C Ti Si Ti C Ti C Ti Si Ti C Ti C Ti Si Ti C Ti C Ti Si Ti C Ti C Ti Si Nb B B Nb B B Nb B B Nb Nb B B Nb B B Nb B B Nb Nb B B Nb B B Nb B B Nb Nb B B Nb B B Nb B B Nb Nb B B Nb B B Nb B B Nb Nb B B Nb B B Nb B B Nb Nb B B Nb B B Nb B B Nb Nb B B Nb B B Nb B B Nb Nb B B Nb B B Nb B B Nb Nb B B Nb B B Nb B B Nb", "substrate_atoms": 72, "positions_from_the_learned_potential_A": [[1.53, 0.88, 7.45], [3.07, 1.77, 8.5], [3.06, 0.0, 9.81], [1.53, 0.88, 11.09], [0.0, 1.77, 12.18], [0.0, 0.0, 14.21], [0.0, 1.77, 16.23], [1.53, 0.89, 17.34], [3.07, 15.92, 18.71], [3.07, 1.74, 19.97], [1.53, 0.92, 21.18], [0.0, 15.92, 23.37], [3.06, 3.54, 7.45], [1.53, 4.42, 8.5], [1.53, 2.66, 9.81], [0.0, 3.54, 11.09], [1.53, 4.43, 12.18], [1.53, 2.66, 14.21], [1.53, 4.43, 16.23], [3.07, 3.54, 17.34], [1.53, 2.62, 18.62], [1.53, 4.47, 19.87], [0.0, 3.57, 20.9], [1.53, 3.1, 22.95], [1.53, 6.2, 7.45], [3.07, 7.08, 8.5], [3.06, 5.31, 9.81], [1.53, 6.19, 11.09], [0.0, 7.08, 12.18], [0.0, 5.31, 14.21], [0.0, 7.08, 16.23], [1.53, 6.2, 17.34], [0.0, 5.33, 18.62], [3.07, 7.07, 19.86], [1.53, 6.25, 21.07], [0.0, 5.05, 23.03], [3.06, 8.85, 7.45], [1.53, 9.74, 8.5], [1.53, 7.97, 9.81], [0.0, 8.85, 11.09], [1.53, 9.74, 12.18], [1.53, 7.97, 14.21], [1.53, 9.74, 16.23], [3.07, 8.85, 17.34], [1.53, 7.94, 18.59], [1.53, 9.73, 19.8], [3.06, 8.89, 20.84], [0.0, 7.74, 23.04], [1.53, 11.51, 7.45], [3.07, 12.39, 8.5], [3.06, 10.62, 9.81], [1.53, 11.51, 11.09], [3.07, 12.39, 12.18], [3.07, 10.62, 14.21], [3.07, 12.39, 16.23], [1.53, 11.51, 17.34], [3.07, 10.64, 18.57], [3.06, 12.4, 19.9], [1.53, 11.45, 20.93], [0.0, 10.33, 23.01], [3.06, 14.16, 7.45], [1.53, 15.05, 8.5], [1.53, 13.28, 9.81], [0.0, 14.16, 11.09], [1.53, 15.05, 12.18], [1.53, 13.28, 14.21], [1.53, 15.05, 16.23], [3.07, 14.16, 17.34], [1.53, 13.31, 18.66], [1.53, 15.05, 20.05], [3.06, 14.13, 21.16], [1.53, 12.78, 23.0], [0.0, 6.3, 42.95], [1.54, 4.7, 42.24], [0.0, 4.7, 41.28], [1.54, 6.3, 40.35], [0.0, 4.7, 39.46], [1.54, 4.7, 38.55], [0.0, 6.3, 37.66], [1.54, 4.7, 36.74], [0.0, 4.7, 35.78], [1.54, 6.3, 35.02], [0.0, 4.7, 33.15], [1.54, 6.3, 32.39], [0.0, 6.3, 31.43], [1.54, 4.7, 30.51], [0.0, 6.29, 29.62], [1.54, 6.29, 28.73], [0.0, 7.89, 27.83], [1.54, 6.29, 26.91], [0.0, 6.29, 26.03], [1.54, 7.88, 25.19], [0.0, 3.11, 42.95], [1.54, 1.51, 42.24], [0.0, 1.52, 41.28], [1.54, 3.11, 40.35], [0.0, 1.52, 39.46], [1.54, 1.52, 38.55], [0.0, 3.11, 37.66], [1.54, 1.52, 36.74], [0.0, 1.52, 35.78], [1.54, 3.11, 35.02], [0.0, 1.52, 33.15], [1.54, 3.11, 32.39], [0.0, 3.11, 31.43], [1.54, 1.52, 30.51], [0.0, 3.1, 29.61], [1.54, 3.1, 28.71], [0.0, 4.69, 27.82], [1.54, 3.09, 26.87], [0.0, 3.09, 25.99], [1.54, 4.69, 25.14], [0.0, 15.86, 42.95], [1.54, 14.26, 42.24], [0.0, 14.26, 41.28], [1.54, 15.86, 40.35], [0.0, 14.26, 39.46], [1.54, 14.26, 38.55], [0.0, 15.86, 37.66], [1.54, 14.26, 36.74], [0.0, 14.26, 35.78], [1.54, 15.86, 35.02], [0.0, 14.26, 33.15], [1.54, 15.86, 32.39], [0.0, 15.86, 31.43], [1.54, 14.26, 30.51], [0.0, 15.85, 29.61], [1.54, 15.85, 28.7], [0.0, 1.5, 27.78], [1.54, 15.86, 26.85], [0.0, 15.86, 25.97], [1.54, 1.5, 25.06], [0.0, 12.67, 42.95], [1.54, 11.07, 42.24], [0.0, 11.07, 41.28], [1.54, 12.67, 40.35], [0.0, 11.08, 39.46], [1.54, 11.08, 38.55], [0.0, 12.67, 37.66], [1.54, 11.08, 36.74], [0.0, 11.08, 35.78], [1.54, 12.67, 35.02], [0.0, 11.08, 33.15], [1.54, 12.67, 32.39], [0.0, 12.67, 31.43], [1.54, 11.08, 30.51], [0.0, 12.68, 29.61], [1.54, 12.68, 28.7], [0.0, 14.27, 27.78], [1.54, 12.68, 26.85], [0.0, 12.67, 25.97], [1.54, 14.28, 25.06], [0.0, 9.48, 42.95], [1.54, 7.89, 42.24], [0.0, 7.89, 41.28], [1.54, 9.48, 40.35], [0.0, 7.89, 39.46], [1.54, 7.89, 38.55], [0.0, 9.48, 37.66], [1.54, 7.89, 36.74], [0.0, 7.89, 35.78], [1.54, 9.48, 35.02], [0.0, 7.89, 33.15], [1.54, 9.48, 32.39], [0.0, 9.48, 31.43], [1.54, 7.89, 30.51], [0.0, 9.49, 29.62], [1.54, 9.49, 28.72], [0.0, 11.09, 27.8], [1.54, 9.49, 26.9], [0.0, 9.48, 26.03], [1.54, 11.07, 25.09]], "relaxed_positions_A": [[1.53, 0.88, 7.45], [3.07, 1.77, 8.5], [3.06, 0.0, 9.81], [1.53, 0.88, 11.09], [0.0, 1.77, 12.18], [0.0, 0.0, 14.21], [0.0, 1.77, 16.23], [1.53, 0.89, 17.34], [3.07, 15.92, 18.67], [3.07, 1.74, 19.93], [1.53, 0.91, 21.09], [0.0, 16.05, 23.35], [3.06, 3.54, 7.45], [1.53, 4.42, 8.5], [1.53, 2.66, 9.81], [0.0, 3.54, 11.09], [1.53, 4.43, 12.18], [1.53, 2.66, 14.21], [1.53, 4.43, 16.23], [3.07, 3.54, 17.34], [1.53, 2.63, 18.6], [1.53, 4.45, 19.86], [0.0, 3.55, 20.9], [1.53, 2.99, 22.96], [1.53, 6.2, 7.45], [3.07, 7.08, 8.5], [3.06, 5.31, 9.81], [1.53, 6.19, 11.09], [0.0, 7.08, 12.18], [0.0, 5.31, 14.21], [0.0, 7.08, 16.23], [1.53, 6.2, 17.34], [0.0, 5.32, 18.61], [3.07, 7.06, 19.87], [1.53, 6.21, 21.06], [0.0, 4.98, 23.02], [3.06, 8.85, 7.45], [1.53, 9.74, 8.5], [1.53, 7.97, 9.81], [0.0, 8.85, 11.09], [1.53, 9.74, 12.18], [1.53, 7.97, 14.21], [1.53, 9.74, 16.23], [3.07, 8.85, 17.34], [1.53, 7.95, 18.59], [1.53, 9.73, 19.84], [3.07, 8.87, 20.88], [0.0, 7.62, 23.03], [1.53, 11.51, 7.45], [3.07, 12.39, 8.5], [3.06, 10.62, 9.81], [1.53, 11.51, 11.09], [3.07, 12.39, 12.18], [3.07, 10.62, 14.21], [3.07, 12.39, 16.23], [1.53, 11.51, 17.34], [3.07, 10.64, 18.58], [3.07, 12.39, 19.91], [1.53, 11.46, 20.98], [0.0, 10.23, 23.08], [3.06, 14.16, 7.45], [1.53, 15.05, 8.5], [1.53, 13.28, 9.81], [0.0, 14.16, 11.09], [1.53, 15.05, 12.18], [1.53, 13.28, 14.21], [1.53, 15.05, 16.23], [3.07, 14.16, 17.34], [1.53, 13.29, 18.65], [1.53, 15.04, 20.0], [3.07, 14.13, 21.12], [1.53, 12.92, 23.0], [0.0, 6.33, 43.0], [1.54, 4.73, 42.28], [0.0, 4.74, 41.33], [1.53, 6.33, 40.4], [0.0, 4.74, 39.51], [1.53, 4.74, 38.6], [0.0, 6.33, 37.71], [1.53, 4.74, 36.79], [0.0, 4.74, 35.83], [1.53, 6.33, 35.07], [0.0, 4.74, 33.2], [1.53, 6.33, 32.44], [0.0, 6.33, 31.48], [1.54, 4.74, 30.56], [0.0, 6.33, 29.65], [1.54, 6.33, 28.75], [0.0, 7.93, 27.85], [1.54, 6.34, 26.91], [0.0, 6.32, 26.02], [1.54, 7.95, 25.2], [0.0, 3.14, 43.0], [1.54, 1.55, 42.28], [0.0, 1.55, 41.33], [1.53, 3.14, 40.4], [0.0, 1.55, 39.51], [1.53, 1.55, 38.6], [0.0, 3.14, 37.71], [1.53, 1.55, 36.79], [0.0, 1.55, 35.83], [1.53, 3.14, 35.07], [0.0, 1.55, 33.2], [1.53, 3.14, 32.44], [0.0, 3.14, 31.48], [1.54, 1.55, 30.56], [0.0, 3.14, 29.65], [1.54, 3.14, 28.75], [0.0, 4.73, 27.84], [1.53, 3.12, 26.9], [0.0, 3.11, 26.02], [1.53, 4.69, 25.17], [0.0, 15.89, 43.0], [1.54, 14.29, 42.28], [0.0, 14.29, 41.33], [1.53, 15.89, 40.4], [0.0, 14.29, 39.51], [1.53, 14.3, 38.6], [0.0, 15.89, 37.71], [1.53, 14.3, 36.79], [0.0, 14.3, 35.83], [1.53, 15.89, 35.07], [0.0, 14.3, 33.2], [1.53, 15.89, 32.44], [0.0, 15.89, 31.48], [1.54, 14.3, 30.56], [0.0, 15.89, 29.66], [1.54, 15.89, 28.76], [0.0, 1.54, 27.84], [1.53, 15.88, 26.92], [0.0, 15.87, 26.05], [1.53, 1.5, 25.15], [0.0, 12.7, 43.0], [1.54, 11.11, 42.28], [0.0, 11.11, 41.33], [1.53, 12.7, 40.4], [0.0, 11.11, 39.51], [1.53, 11.11, 38.6], [0.0, 12.7, 37.71], [1.53, 11.11, 36.79], [0.0, 11.11, 35.83], [1.53, 12.7, 35.07], [0.0, 11.11, 33.2], [1.53, 12.7, 32.44], [0.0, 12.7, 31.48], [1.54, 11.11, 30.56], [0.0, 12.7, 29.65], [1.54, 12.7, 28.75], [0.0, 14.3, 27.85], [1.53, 12.72, 26.87], [0.0, 12.73, 26.0], [1.53, 14.33, 25.12], [0.0, 9.52, 43.0], [1.54, 7.92, 42.28], [0.0, 7.92, 41.33], [1.53, 9.52, 40.4], [0.0, 7.92, 39.51], [1.53, 7.92, 38.6], [0.0, 9.52, 37.71], [1.53, 7.92, 36.79], [0.0, 7.92, 35.83], [1.53, 9.52, 35.07], [0.0, 7.92, 33.2], [1.53, 9.52, 32.44], [0.0, 9.52, 31.48], [1.54, 7.92, 30.56], [0.0, 9.52, 29.65], [1.54, 9.53, 28.75], [0.0, 11.12, 27.83], [1.54, 9.53, 26.9], [0.0, 9.53, 26.03], [1.53, 11.15, 25.12]], "largest_force_eV_per_A": 0.072}, "notes_on_the_results": {"warnings": ["The joined cell has rearranged, moving an atom of Si in Ti₃SiC₂ by 1.6 Å, and another search could end elsewhere.", "Alone, the slab of Ti₃SiC₂ has rearranged, moving an atom of Si by 1.6 Å, much as in the joined cell. Its bare levels are that slab's, and the work is measured against it."]}, "run_times": ["structure search with the learned potential PET-MAD and D3 (172 atoms): 191 s on 16 vCPUs (AMD EPYC).", "r²SCAN+rVV10 relaxation of a slab in our DFT code, 5 runs (72 to 172 atoms): 158 to 716 s each on 16 vCPUs (AMD EPYC).", "r²SCAN+rVV10 single point of a slab in our DFT code, 5 runs (72 to 172 atoms): 37 to 323 s each on 16 vCPUs (AMD EPYC)."]}